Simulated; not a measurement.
{"series": "The resistance of grain boundaries in NiAl (CsCl type): symmetric tilt about [1-10]", "what_changes": "the tilt angle, which is 0° on (001). A member keeps its usual name, which may be another description of the same boundary.", "about": "These values are gathered from the members' own records, and the series may have further members that aren't given here. A pair of members is compared in the methods that have both. The methods disagree on it if two put it in opposite orders, each by more than any stated margin, and it's otherwise too close to tell if one is within that margin. Signs are counted likewise. A percentage is null where the mean size is within the margin. Agreement between methods doesn't show that they're right.", "quantities": [{"quantity": "the specific resistance at 300 K, in fΩ m²", "methods_and_checks": ["Landauer transmission from plane-wave DFT, in r²SCAN, PBEsol and LAK (the meta-GGA of Lebeda, Aschebrock and Kümmel), across one flat, ordered boundary that r²SCAN relaxed from potentials' proposals. The resistance leaves out the perfect crystals' ballistic one. We found no usable measurement of the resistance of a boundary or fault in such a compound. On elemental metals' clean boundaries this method missed its lab check, as in earlier studies, since real polycrystals resisted up to several times as much."], "members": [{"member": "Σ51 (117)[1-10] symmetric tilt boundary, at 22.8°", "r²SCAN": 0.492, "PBEsol": 0.472, "LAK": 0.524}, {"member": "Σ19 (116)[1-10] symmetric tilt boundary, at 26.5°", "r²SCAN": 0.542, "PBEsol": 0.527, "LAK": 0.565}, {"member": "Σ27 (115)[1-10] symmetric tilt boundary, at 31.6°", "r²SCAN": 0.706, "PBEsol": 0.687, "LAK": 0.735}, {"member": "Σ9 (114)[1-10] symmetric tilt boundary, at 38.9°", "r²SCAN": 0.509, "PBEsol": 0.503, "LAK": 0.519}, {"member": "Σ57 (227)[1-10] symmetric tilt boundary, at 44.0°", "r²SCAN": 0.518, "PBEsol": 0.498, "LAK": 0.55}, {"member": "Σ11 (113)[1-10] symmetric tilt boundary, at 50.5°", "r²SCAN": 0.479, "PBEsol": 0.446, "LAK": 0.531}, {"member": "Σ33 (225)[1-10] symmetric tilt boundary, at 59.0°", "note": "Few or none of the search's random starts led straight to this form, so a lower one may well exist. The bicrystal in which it was searched was distorted even in its grains' middles, so thicker grains may have another form.", "r²SCAN": 0.456, "PBEsol": 0.431, "LAK": 0.498}, {"member": "Σ3 (112)[1-10] symmetric tilt boundary, at 70.5°", "r²SCAN": 0.29, "PBEsol": 0.28, "LAK": 0.305}, {"member": "Σ43 (335)[1-10] symmetric tilt boundary, at 80.6°", "note": "Few or none of the search's random starts led straight to this form, so a lower one may well exist. The bicrystal in which it was searched was distorted even in its grains' middles, so thicker grains may have another form.", "r²SCAN": 0.505, "PBEsol": 0.484, "LAK": 0.534}, {"member": "Σ17 (223)[1-10] symmetric tilt boundary, at 86.6°", "r²SCAN": 0.632, "PBEsol": 0.606, "LAK": 0.667}, {"member": "Σ17 (334)[1-10] symmetric tilt boundary, at 93.4°", "r²SCAN": 0.601, "PBEsol": 0.579, "LAK": 0.63}, {"member": "Σ57 (445)[1-10] symmetric tilt boundary, at 97.0°", "r²SCAN": 0.657, "PBEsol": 0.634, "LAK": 0.689}, {"member": "Σ3 (111)[1-10] symmetric tilt boundary, at 109.5°", "r²SCAN": 0.7, "PBEsol": 0.681, "LAK": 0.718}, {"member": "Σ41 (443)[1-10] symmetric tilt boundary, at 124.1°", "r²SCAN": 0.756, "PBEsol": 0.735, "LAK": 0.785}, {"member": "Σ11 (332)[1-10] symmetric tilt boundary, at 129.5°", "r²SCAN": 0.798, "PBEsol": 0.774, "LAK": 0.83}, {"member": "Σ59 (553)[1-10] symmetric tilt boundary, at 134.0°", "r²SCAN": 0.823, "PBEsol": 0.795, "LAK": 0.861}, {"member": "Σ9 (221)[1-10] symmetric tilt boundary, at 141.1°", "note": "Few or none of the search's random starts led straight to this form, so a lower one may well exist.", "r²SCAN": 1.11, "PBEsol": 1.06, "LAK": 1.18}, {"member": "Σ27 (552)[1-10] symmetric tilt boundary, at 148.4°", "r²SCAN": 1.01, "PBEsol": 0.97, "LAK": 1.07}, {"member": "Σ19 (331)[1-10] symmetric tilt boundary, at 153.5°", "note": "Few or none of the search's random starts led straight to this form, so a lower one may well exist.", "r²SCAN": 0.89, "PBEsol": 0.859, "LAK": 0.938}, {"member": "Σ33 (441)[1-10] symmetric tilt boundary, at 159.9°", "r²SCAN": 0.54, "PBEsol": 0.531, "LAK": 0.556}, {"member": "Σ51 (551)[1-10] symmetric tilt boundary, at 163.9°", "note": "The bicrystal in which it was searched was distorted even in its grains' middles, so thicker grains may have another form.", "r²SCAN": 0.467, "PBEsol": 0.451, "LAK": 0.487}], "agreement": {"margin": 0.02, "all methods": {"on_each_member's_sign": {"agree": 21, "disagree": 0}, "on_each_pair's_order": {"agree": 194, "disagree": 0, "too_close_to_tell": 16}}, "PBEsol against r²SCAN": {"on_each_member's_sign": {"agree": 21, "disagree": 0}, "on_each_pair's_order": {"agree": 199, "disagree": 0, "too_close_to_tell": 11}, "mean_difference": -0.0228, "mean_absolute_difference_as_percent_of_the_mean_size": 3.5, "mean_absolute_difference_in_changes_between_members_as_percent_of_their_mean_size": 4.9}, "LAK against r²SCAN": {"on_each_member's_sign": {"agree": 21, "disagree": 0}, "on_each_pair's_order": {"agree": 195, "disagree": 0, "too_close_to_tell": 15}, "mean_difference": 0.0329, "mean_absolute_difference_as_percent_of_the_mean_size": 5.1, "mean_absolute_difference_in_changes_between_members_as_percent_of_their_mean_size": 7.4}}}]}